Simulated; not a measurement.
{"formula": "La8PtSn2", "space_group": "C2/m", "property": "electric field gradients and quadrupole couplings", "method": {"name": "r²SCAN", "program": "dft", "known_error": "These runs use's own PAW data, which differ from the ground state's."}, "notes": ["The gradients are for atoms at rest. Vzz is the tensor's principal value of largest size. A coupling is the size of eQVzz/h, for the isotope's tabulated quadrupole moment Q (Stone, IAEA, INDC(NDS)-0833, 2021). A site's number counts its element's sites in the structure's order.", "Spin–orbit coupling is left out, which can move the gradients at and beside Pt and Sn. In our tests it moved some heavy elements' by next to nothing, and Bi's in Bi₂Se₃ by over half.", "We haven't compared a gradient at Pt with measurement, so the known error doesn't cover it."], "caution": "Some of these results are doubtful; see the notes after them.", "values": {"sites": {"La1": {"Vzz_1e21_V_per_m2": -4.05, "asymmetry": 0.86, "isotope": "139La", "quadrupole_coupling_size_MHz": 20.2, "highest_NQR_line_MHz": 3.98}, "La2": {"Vzz_1e21_V_per_m2": -14.0, "asymmetry": 0.31, "isotope": "139La", "quadrupole_coupling_size_MHz": 70.0, "highest_NQR_line_MHz": 14.8}, "La3": {"Vzz_1e21_V_per_m2": -11.7, "asymmetry": 0.25, "isotope": "139La", "quadrupole_coupling_size_MHz": 58.3, "highest_NQR_line_MHz": 12.4}, "La4": {"Vzz_1e21_V_per_m2": 9.79, "asymmetry": 0.63, "isotope": "139La", "quadrupole_coupling_size_MHz": 48.8, "highest_NQR_line_MHz": 10.0}, "Pt": {"Vzz_1e21_V_per_m2": -3.26, "asymmetry": 0.53, "Vzz_axis": "at 58° to its shortest bond (to La)"}, "Sn": {"Vzz_1e21_V_per_m2": 7.06, "asymmetry": 0.59}}}, "structure": {"cell": {"a": 20.34, "b": 5.238, "c": 7.08, "beta": 107.27}, "sites": [["La", "4i", 0.089, 0, 0.4528], ["La", "4i", 0.1495, 0, 0.9904], ["La", "4i", 0.2809, 0, 0.6904], ["La", "4i", 0.4857, 0, 0.2084], ["Pt", "2a", 0, 0, 0], ["Sn", "4i", 0.3236, 0, 0.2658]], "relaxed_in": "r²SCAN", "starting_structure": "a calculated one from the Alexandria database"}, "ground_state": {"method": "r²SCAN", "program": "dft", "energy_above_hull_meV_per_atom": 54, "magnetic_order": "none"}, "notes_on_the_results": {"notes": ["At Pt, a coarser mesh of k-points changes the gradient by 5%.", "By Löwdin's projections in the DFT code, Pt's d orbitals hold 8.93 electrons, and dxy + dx²−y² − (dxz + dyz)/2 − dz² is −0.01, with z along the axis of Vzz. These counts move charge from anions to cations, so they compare only between sites with like neighbours, and to about 0.03 electron. A positive imbalance makes Vzz more positive, but uneven p orbitals, which aren't counted, often outweigh it.", "The gradient at Pt is what is left of large parts that cancel.", "At La1, La2, La3, La4 and Sn, a coarser mesh of k-points may change the gradient by up to a quarter, or by 0.04 × 10²¹ V/m² where it is small.", "Where the asymmetry is near 1, Vzz's sign and axis say little."]}, "run_times": {"this_property": ["r²SCAN single point with electric field gradients (11 atoms, 576 k-points): 5.0 min on 4 vCPUs (Intel Xeon).", "r²SCAN single point with electric field gradients on a coarser k-mesh as a check (11 atoms, 240 k-points): 53 s on 4 vCPUs (Intel Xeon).", "r²SCAN single point (11 atoms, 240 k-points): 28 s on 16 vCPUs (Intel Xeon).", "Together these used 31 vCPU-minutes."]}}